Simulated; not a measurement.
{"formula": "ZrNbGaC", "space_group": "P-6m2", "property": "relaxed structure and formation energy", "method": {"name": "r²SCAN", "program": "dft", "known_error": "On alloys and other crystals with few anions or none in our tests, it missed measured formation enthalpies by 0.05 eV per atom and volumes by 1.5% on average. Its competing phases and elements may have used any of our builds. Put on one zero, their energies agreed within 0.13 meV per atom in nine of ten, but about one magnetic run in fifty ended in another state."}, "notes": ["A learned potential took the relaxation's first steps, and DFT finished it. No distortion of lower symmetry was looked for, except any that an order of spins or orbitals brings, so the crystal may be unstable against one.", "The hull is built from a list of measured and predicted phases of these elements, in the same method. Most of those were relaxed by a learned potential and then loosely by DFT, which in a few left the potential's cell as it was.", "In our tests the cohesive energies of 22 transition metals missed by 0.4 eV per atom on average, and a compound carries its elements' errors in proportion.", "The states at the Fermi level are averaged over about 0.1 eV.", "A label such as Ga1 counts that element's sites, in the structure's order.", "The formation energy is relative to ω-Zr (lower in r²SCAN than its usual form), bcc Nb, α-Ga and graphite.", "Our list of phases has no other structure of this formula, so none was compared."], "structure": {"cell": {"a": 3.219, "c": 13.878}, "sites": [["Zr", "2g", 0, 0, 0.3351], ["Nb", "2h", "1/3", "2/3", 0.154], ["Ga", "1a", 0, 0, 0], ["Ga", "1d", "1/3", "2/3", 0.5], ["C", "2i", "2/3", "1/3", 0.2405]], "relaxed_in": "r²SCAN", "before_relaxation": {"source": "a calculated one from the Open Quantum Materials Database", "space_group": "P-6m2", "cell": {"a": 3.228, "c": 13.981}, "sites": [["Zr", "2g", 0, 0, 0.3358], ["Nb", "2h", "1/3", "2/3", 0.155], ["Ga", "1a", 0, 0, 0], ["Ga", "1d", "1/3", "2/3", 0.5], ["C", "2i", "2/3", "1/3", 0.2416]]}}, "values": {"formation_energy_eV_per_atom": -0.72, "energy_above_hull_meV_per_atom": 34, "cohesive_energy_eV_per_atom": 6.36, "band_gap_eV": 0.0, "states_at_fermi_level_per_eV_per_atom": 0.33, "unenhanced_sommerfeld_coefficient_mJ_per_K2_per_mol_of_atoms": 0.77, "density_g_per_cm3": 7.09, "volume_Å3_per_atom": 15.57, "magnetic_order": "none", "dimensions_of_bonding": 3, "is_polar": false, "nearest_neighbours_Å": {"Nb–C": 2.21, "Zr–C": 2.28, "Nb–Ga": 2.83, "Zr–Ga": 2.95}, "neighbours": {"Zr": "3 C at 2.28 Å, 3 Ga at 2.95 Å, 3 Nb at 3.13 Å and 6 Zr at 3.22 Å", "Nb": "3 C at 2.21 Å, 3 Ga at 2.83 Å, 3 Zr at 3.13 Å and 6 Nb at 3.22 Å", "Ga1": "6 Nb at 2.83 Å and 6 Ga at 3.22 Å [anticuboctahedron]", "Ga2": "6 Zr at 2.95 Å and 6 Ga at 3.22 Å [anticuboctahedron]", "C": "3 Nb at 2.21 Å and 3 Zr at 2.28 Å [CNb₃Zr₃ octahedron]"}, "lowest_mixture_of_other_formulas": [{"formula": "Zr2Nb4Ga3C3", "space_group": "C2/c", "share_of_atoms": 0.75, "formation_energy_eV_per_atom": -0.715, "structure_is_from": "OQMD"}, {"formula": "Zr4GaC3", "space_group": "P6_3/mmc", "share_of_atoms": 0.167, "formation_energy_eV_per_atom": -0.941, "structure_is_from": "OQMD"}, {"formula": "ZrGa", "space_group": "I4_1/amd", "share_of_atoms": 0.083, "formation_energy_eV_per_atom": -0.724, "structure_is_from": "the Materials Project"}], "energy_above_that_mixture_meV_per_atom": 34}, "notes_on_the_results": {"notes": ["Through its 3 C, Zr shares edges with 3 Nb, and corners with 6 Zr (Zr–C–Zr 90°) and 3 Nb. Through its 3 C, Nb shares edges with 3 Zr, and corners with 3 Zr and 6 Nb (Nb–C–Nb 93°). That count leaves out Ga.", "No lower state came from starting with parallel or opposed spins."]}, "run_times": {"relaxation_and_ground_state": ["The learned potential PET-MAD, first guess at the structure, which DFT may not use (8 atoms): 16 s on 4 vCPUs (AMD EPYC).", "r²SCAN single point, 11 runs: from 10 s (8 atoms, 576 k-points, light settings) to 65 s (16 atoms, 242 k-points, spin-polarised, light settings) on 4 vCPUs (Intel Xeon), summing to 4.4 min.", "r²SCAN single point, 2 runs (16 atoms, spin-polarised, light settings): 24 s (216 k-points) and 34 s (288 k-points) on 16 vCPUs (Intel Xeon).", "r²SCAN relaxation (8 atoms, 432 k-points, 4 steps): 33 s on 4 vCPUs (Intel Xeon).", "r²SCAN single point with band energies (8 atoms, 432 k-points, bands at 150 k-points): 43 s on 4 vCPUs (Intel Xeon).", "Together these used 39 vCPU-minutes."]}}